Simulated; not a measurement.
{"formula": "HfS2", "space_group": "R-3m", "property": "doping limits", "method": {"name": "r²SCAN+rVV10 supercells of the charged native defects, at one k-point, corrected for their size, and set against HSE06's band edges", "program": "VASP 6.6.1, with our DFT code for the band edges and the permittivity, and pydefect 0.10.1 for the correction", "known_error": "Where two crystals' limits differed by 0.75 eV or more, the one with the lower value had reached the higher measured carrier density in 26 of 26 p-type pairs, mostly against three oxides, and 36 of 47 n-type ones, and in wide gaps the limits can be too hopeful by 0.7 eV or more."}, "notes": ["The limits are from vacancies of Hf and S; interstitial Hf and S; the antisites S on Hf and Hf on S. Net charges are in brackets, with any spin. With its electrons paired, each is taken at its usual charges, or, if it has none, at growing charges of both signs, up to one that is too great for it, and beyond 4 only as far as its ions' full charges lead. Unpaired electrons are tried where one of those states has a level for them. A listed state needn't be the defect's stable one anywhere in the gap, and at a high charge may include carriers that the host traps beside it. The supercell has 48 atoms, and its images lie 9.6 Å apart. There, at one mean-value k-point, away from Γ, VASP relaxed 51 defect structures with PBEsol, and then, with r²SCAN+rVV10, each defect's best at each charge that it held. A relaxation stops, often at its first step in the second functional, once it is predicted to gain under 4 meV more in the first or 8 meV in the second, and that gain is counted. One that runs out of steps may have up to 50 meV left. The size correction (after Kumagai and Oba) uses a static permittivity of 5 to 36 by axis.", "A limit is the Fermi level at which the first of these native defects costs nothing, and says nothing of whether a dopant dissolves or is shallow.", "The remaining notes are on the crystal's structure and ground state.", "The gap in r²SCAN+rVV10 is typically 20 to 30% too narrow, by our tests."], "caution": "Some of these results are doubtful; see the notes after them.", "structure": {"cell": {"a": 3.632, "c": 35.655}, "sites": [["Hf", "6c", 0, 0, 0.0824], ["S", "6c", 0, 0, 0.2106], ["S", "6c", 0, 0, 0.3755]], "relaxed_in": "r²SCAN+rVV10", "starting_structure": "a calculated one from the Alexandria database"}, "values": {"host_band_gap_eV": 1.82, "p_type_limit_above_valence_band_eV": null, "n_type_limit_below_conduction_band_eV": -1.22, "growth_for_these_limits": "the best for each doping"}, "ground_state": {"method": "r²SCAN+rVV10", "program": "our DFT code", "energy_above_hull_meV_per_atom": 0, "magnetic_order": "none"}, "notes_on_the_results": {"notes": ["Aligned by the mean electrostatic potential, HSE06's valence-band top lies 0.31 eV below r²SCAN+rVV10's, and its conduction-band bottom 0.19 eV above r²SCAN+rVV10's, whose gap is 1.32 eV with the supercell's settings. These values leave out spin–orbit coupling, which hardly changes the ground state's gap. The chemical potentials are bounded by the crystal's competing phases, calculated in our DFT code with r²SCAN+rVV10 at 0 K. Any lower form of its own formula is ignored.", "p-type limit: not settled, since the whole cell rearranged around one form of Hf on S (6+), which might pin first. The structures that did settle put it at 1.00 eV or more, counted from the valence-band top into the gap. With the Fermi level at that value, interstitial Hf (4+) costs nothing. This is with chemical potentials, counted from the elements at 0 K, of −5.08 eV for Hf and −0.16 eV for S, in equilibrium with solid HfS₃ from the Materials Project.", "In that growth, with the Fermi level at the valence-band top, the formation energies, in the order in which the donors would pin it, are −4.01 eV for interstitial Hf (4+), −1.69 eV for interstitial Hf (3+, spin 1/2), −1.88 eV for Hf on S (6+), 1.01 eV for Hf on S (4+), 0.95 eV for the S vacancy (2+) and 2.41 eV for the S vacancy (+, spin 1/2). For Hf on S (5+) there is only a rough estimate from PBEsol, by which it would pin the Fermi level later. Interstitial Hf (4+) has 6 S at 2.53 Å.", "n-type limit: −1.22 eV, counted from the conduction-band bottom into the gap, and so inside the band. Only with the Fermi level there would the Hf vacancy (4−) cost nothing. This is in the growth that favours n-type doping most, with chemical potentials, counted from the elements at 0 K, of −1.73 eV for Hf and −1.84 eV for S, in equilibrium with solid Hf₅S₈ (structure by analogy). The limit depends on how stable solid Hf₅S₈ really is, for which only a predicted structure was used.", "In that growth, with the Fermi level at the conduction-band bottom, the formation energies, in the order in which the acceptors would pin it, are 4.88 eV for the Hf vacancy (4−), 3.03 eV for interstitial S (2−), 5.45 eV for the Hf vacancy (3−, spin 1/2), 6.13 eV for the Hf vacancy (2−, spin 1), 7.07 eV for S on Hf (2−), 3.76 eV for interstitial S (−, spin 1/2), 6.24 eV for the Hf vacancy (−, spin 1/2) and 7.31 eV for S on Hf (−, spin 1/2). Around the Hf vacancy (4−), its 6 nearest S (at first 2.54 Å away) move about 0.1 Å outwards.", "S on Hf (2+) and S on Hf (+) are left out, since each doesn't hold that charge here, and takes electrons from the valence band or from distant atoms. Hf on S (2+), the S vacancy (2−), the S vacancy (−), S on Hf (4−), S on Hf (3−), Hf on S (2−) and Hf on S (−) are left out, since each doesn't hold that charge here, and gives electrons to the conduction band or to distant atoms. Whether a defect holds a charge was tested only in PBEsol or r²SCAN, so a state that is left out might be held with the Fermi level between r²SCAN's band edge and HSE06's. The n-type limit lies beyond r²SCAN's own band edge, so such a state could pin the Fermi level sooner. A hole or an electron in a wide orbital that is made of a band's own states is taken to move with that band's edge from r²SCAN to HSE06. The formation energies above include that change, which is 0.19 eV for interstitial Hf (3+, spin 1/2). Far inside a band, a charge state that wasn't calculated can form first. So may one that the defect doesn't hold at the band's edge. Such a limit can therefore be too hopeful, by up to about 1 eV."]}, "run_times": {"this_property": ["Our DFT code, r²SCAN single point, 2 runs (6 atoms): 6 s (100 k-points) and 9 s (338 k-points) on 4 vCPUs (AMD EPYC).", "Our DFT code, r²SCAN single point with band energies, 4 runs (6 atoms): from 6 s (100 k-points, bands at 39 k-points) to 9 s (100 k-points, bands at 61 k-points) on 4 vCPUs (AMD EPYC), summing to 29 s.", "Our DFT code, HSE06 single point with band energies, 2 runs (6 atoms, 128 k-points): 23 s (bands at 1 k-point) and 40 s (bands at 2 k-points) on 16 vCPUs (AMD EPYC).", "Our DFT code, r²SCAN DFPT Γ-point phonons, permittivity and Born charges with their ground state (6 atoms, 128 k-points, further k-points of its own for the field's response): 25 s on 16 vCPUs (AMD EPYC).", "pydefect, finite-size charge corrections, 66 runs: 2 to 4 s each on 4 vCPUs, summing to 3.2 min.", "Its runs, timed or not, include those on the perfect crystal, and any on an element, but not those behind its hull of competing phases."]}}